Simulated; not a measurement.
{"formula": "La3Pt3Ga8", "space_group": "C2/m", "property": "relaxed structure and formation energy", "method": {"name": "r²SCAN", "program": "dft", "known_error": "On alloys and other crystals with few anions or none in our tests, it missed measured formation enthalpies by 0.05 eV per atom and volumes by 1.5% on average. Its competing phases and elements may have used any of our builds. Put on one zero, their energies agreed within 0.13 meV per atom in nine of ten, but about one magnetic run in fifty ended in another state."}, "notes": ["A learned potential took the relaxation's first steps, and DFT finished it. No distortion of lower symmetry was looked for, except any that an order of spins or orbitals brings, so the crystal may be unstable against one.", "The values with spin–orbit coupling rest on a further run, with no atom moved. All the others leave it out.", "The hull is built from a list of measured and predicted phases of these elements, in the same method. Most of those were relaxed by a learned potential and then loosely by DFT, which in a few left the potential's cell as it was.", "In our tests the cohesive energies of 22 transition metals missed by 0.4 eV per atom on average, and a compound carries its elements' errors in proportion.", "The states at the Fermi level are averaged over about 0.1 eV.", "A label such as La1 counts that element's sites, in the structure's order.", "The formation energy is relative to double hcp La, fcc Pt and α-Ga.", "Our list of phases has no other structure of this formula, so none was compared."], "values": {"formation_energy_eV_per_atom": -0.858, "energy_above_hull_meV_per_atom": 91, "cohesive_energy_eV_per_atom": 4.54, "band_gap_eV": 0.0, "states_at_fermi_level_per_eV_per_atom": 0.39, "unenhanced_sommerfeld_coefficient_mJ_per_K2_per_mol_of_atoms": 0.91, "density_g_per_cm3": 9.44, "volume_Å3_per_atom": 19.59, "magnetic_order": "none", "formation_energy_with_spin_orbit_eV_per_atom": -0.85, "band_gap_with_spin_orbit_eV": 0.0, "states_at_fermi_level_with_spin_orbit_per_eV_per_atom": 0.39, "dimensions_of_bonding": 3, "is_polar": false, "nearest_neighbours_Å": {"Pt–Ga": 2.54, "La–Ga": 3.06}, "neighbours": {"La1": "12 Ga (8 at 3.22 to 3.29 and 4 at 3.72 Å), 4 Pt at 3.27 Å and 2 La at 3.90 Å", "La2": "11 Ga at 3.06 to 3.32 Å, 5 Pt (2 at 3.29, 1 at 3.41 and 2 at 3.61 Å) and 1 La at 3.90 Å", "Pt1": "8 Ga (2 at 2.64, 4 at 2.75 and 2 at 2.91 Å) [distorted cube]", "Pt2": "5 Ga at 2.54 to 2.70 Å and 5 La (2 at 3.27, 2 at 3.29 and 1 at 3.41 Å)", "Ga1": "1 Pt at 2.64 Å, 5 Ga (2 at 2.65, 1 at 2.93 and 2 at 2.97 Å) and 4 La (2 at 3.06, 1 at 3.22 and 1 at 3.23 Å)", "Ga2": "4 Pt (2 at 2.56, 1 at 2.70 and 1 at 2.91 Å), 2 Ga at 3.05 Å and 4 La (2 at 3.14, 1 at 3.25 and 1 at 3.28 Å)", "Ga3": "1 Pt at 2.55 Å, 4 Ga (2 at 2.65, 1 at 2.74 and 1 at 2.93 Å) and 5 La (2 at 3.10, 2 at 3.29 and 1 at 3.32 Å)", "Ga4": "3 Pt (1 at 2.54 and 2 at 2.75 Å), 6 Ga at 2.74 to 3.17 Å and 4 La (1 at 3.20, 1 at 3.28 and 2 at 3.72 Å)"}, "shortest_distances_of_other_pairs_Å": {"Pt–Pt": 3.99}, "lowest_mixture_of_other_formulas": [{"formula": "LaPtGa3", "space_group": "Cmcm", "share_of_atoms": 0.714, "formation_energy_eV_per_atom": -0.922, "structure_is_by_analogy": true}, {"formula": "LaPtGa2", "space_group": "Cmcm", "share_of_atoms": 0.286, "formation_energy_eV_per_atom": -1.013, "structure_is_by_analogy": true}], "energy_above_that_mixture_meV_per_atom": 91}, "structure": {"cell": {"a": 16.111, "b": 4.488, "c": 9.088, "beta": 123.42}, "sites": [["La", "2a", 0, 0, 0], ["La", "4i", 0.29, 0, 0.3016], ["Pt", "2c", 0, 0, 0.5], ["Pt", "4i", 0.3514, 0, 0.9974], ["Ga", "4i", 0.1365, 0, 0.4247], ["Ga", "4i", 0.1556, 0, 0.8738], ["Ga", "4i", 0.3471, 0, 0.7132], ["Ga", "4i", 0.4942, 0, 0.3203]], "relaxed_in": "r²SCAN", "before_relaxation": {"source": "a calculated one from the Alexandria database", "space_group": "C2/m", "cell": {"a": 16.175, "b": 4.535, "c": 9.127, "beta": 123.51}, "sites": [["La", "2a", 0, 0, 0], ["La", "4i", 0.2901, 0, 0.3013], ["Pt", "2c", 0, 0, 0.5], ["Pt", "4i", 0.3505, 0, 0.9962], ["Ga", "4i", 0.1379, 0, 0.426], ["Ga", "4i", 0.1541, 0, 0.87], ["Ga", "4i", 0.3464, 0, 0.7124], ["Ga", "4i", 0.4949, 0, 0.3209]]}}, "notes_on_the_results": {"notes": ["No lower state came from starting with parallel or opposed spins."]}, "run_times": {"relaxation_and_ground_state": ["The learned potential PET-MAD, first guess at the structure, which DFT may not use (14 atoms): 11 s on 4 vCPUs (AMD EPYC).", "r²SCAN single point, 4 runs (14 atoms): from 15 s (144 k-points, light settings) to 24 s (40 k-points, spin-polarised) on 4 vCPUs (Intel Xeon), summing to 72 s.", "r²SCAN single point, 10 runs: from 10 s (14 atoms, 160 k-points, light settings) to 45 s (28 atoms, 72 k-points, spin-polarised, light settings) on 16 vCPUs (Intel Xeon), summing to 4.1 min.", "r²SCAN relaxation, 2 runs (14 atoms): 21 s (135 k-points, 6 steps) and 42 s (324 k-points, 5 steps) on 16 vCPUs (Intel Xeon).", "r²SCAN single point with band energies (14 atoms, 189 k-points, bands at 214 k-points): 40 s on 16 vCPUs (Intel Xeon).", "r²SCAN single point with density of states (14 atoms, 108 k-points, 864-point k-mesh for the density of states): 32 s on 16 vCPUs (Intel Xeon).", "r²SCAN+SOC single point with density of states (14 atoms, 108 k-points, 864-point k-mesh for the density of states): 96 s on 16 vCPUs (Intel Xeon).", "Together these used 2.2 vCPU-hours."]}}